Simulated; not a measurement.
{"formula": "CsErS2", "space_group": "R-3m", "property": "phonon spectrum", "method": {"name": "harmonic phonons by finite displacements in r²SCAN+rVV10", "program": "Our DFT code for the forces and phonopy 4.13 for the interpolation, with our own scripts for the force constants and sums", "known_error": "In our tests of r²SCAN on insulators without moments, the highest optical frequency at Γ, without any longitudinal shift, was typically 1.3% from the measured one (91 crystals) and the entropy at 298 K 1.2% (62), with nine in ten within about 6 and 4%, but one soft polar mode was 30% too low."}, "notes": ["The force constants are from frozen waves at 8 distinct wavevectors, on a superlattice that is at least 16 Å across.", "The LO–TO splitting is from Born charges and ε∞ found by perturbation theory in our DFT code with r²SCAN.", "The optical frequencies at Γ are without the shift of the longitudinal modes.", "The sums over the modes are given whether or not the crystal survives to each temperature, and leave out anharmonicity and thermal expansion.", "The sums also lack the part of the 4f electrons that are held in the core.", "An instability between the calculated wavevectors could be missed, as could a weak one to a uniform strain.", "The Debye temperature is that of a Debye spectrum with the same mean frequency, and can lie far from the usual one, which rests on the sound waves.", "The dispersion's lines are in the reciprocal axes of the conventional cell, and run from Γ up to the wave that doubles the primitive cell. A point with * is interpolated, which is least sure for the lowest branches, and can make a real mode imaginary. At ζ = 0 the longitudinal modes have their shift for that direction.", "Wavevectors q are in the reciprocal axes of the conventional cell.", "Our tests of these vibrations against measurement had no crystal with a partly filled 4f shell in the core.", "The remaining notes are on the crystal's structure and ground state.", "Er is calculated as trivalent, with its 4f electrons held in the core, so their moment and levels are left out. Its PAW file is pslibrary's, regenerated with an added f projector that was set by agreement with VASP.", "The gap in r²SCAN+rVV10 is usually too narrow, but the 4f levels that are left out, above all Pr's and Tb's, can really lie inside a wide gap, and make the real one narrower still."], "values": {"has_imaginary_modes": false, "highest_frequency_cm-1": 297, "optical_frequencies_at_gamma_cm-1": [59, 59, 108, 177, 177, 218, 218, 239, 285], "highest_longitudinal_frequency_at_gamma_cm-1": 297, "frequencies_at_zone_boundary_cm-1": {"q = (0, 0, 3/2)": [38, 38, 47, 47, 76, 93, 178, 178, 217, 217, 288, 294], "q = (0, 1/2, 1)": [53, 64, 72, 81, 88, 140, 203, 211, 216, 225, 244, 282], "q = (1/2, 0, 1/2)": [55, 70, 78, 81, 84, 137, 204, 210, 220, 226, 247, 279]}, "dispersion_cm-1": {"(ζ, 0, 0)": {"ζ = 0": [0, 0, 0, 59, 59, 108, 177, 218, 218, 239, 285, 286], "ζ = 3/8*": [53, 67, 75, 76, 88, 127, 199, 212, 213, 236, 249, 282], "ζ = 3/4": [44, 46, 68, 69, 91, 108, 190, 206, 216, 241, 257, 282], "ζ = 9/8*": [40, 45, 51, 62, 67, 98, 182, 213, 216, 217, 280, 287], "ζ = 3/2": [53, 64, 72, 81, 88, 140, 203, 211, 216, 225, 244, 282]}, "(ζ, ζ, 0)": {"ζ = 0": [0, 0, 0, 59, 59, 108, 177, 218, 218, 239, 285, 286], "ζ = 1/6*": [46, 61, 69, 75, 97, 106, 197, 206, 219, 243, 253, 282], "ζ = 1/4": [58, 68, 72, 83, 101, 128, 206, 211, 224, 237, 244, 275], "ζ = 1/3*": [68, 69, 69, 83, 121, 121, 211, 214, 216, 243, 245, 271], "ζ = 1/2": [53, 64, 72, 81, 88, 140, 203, 211, 216, 225, 244, 282]}, "(0, 0, ζ)": {"ζ = 0": [0, 0, 0, 59, 59, 124, 177, 177, 218, 218, 285, 297], "ζ = 3/8*": [12, 12, 22, 58, 58, 121, 177, 177, 218, 218, 285, 297], "ζ = 3/4*": [23, 23, 44, 55, 55, 114, 177, 177, 218, 218, 286, 296], "ζ = 9/8*": [33, 33, 51, 51, 64, 103, 178, 178, 217, 217, 288, 295], "ζ = 3/2": [38, 38, 47, 47, 76, 93, 178, 178, 217, 217, 288, 294]}}, "density_of_states": {"bin_width_cm-1": 20, "percent_of_modes": [0, 1, 10, 18, 11, 4, 5, 0, 0, 4, 20, 8, 8, 5, 5]}, "mean_frequency_cm-1": 155, "mean_frequency_by_element_cm-1": {"Cs": 67, "Er": 106, "S": 224}, "debye_temperature_of_the_mean_frequency_K": 297, "widest_gap_cm-1": 37, "branch_groups": [{"branches": 6, "range_cm-1": [0, 140], "kinetic_energy_percent": {"Cs": 50, "Er": 44}}, {"branches": 6, "range_cm-1": [177, 297], "kinetic_energy_percent": {"S": 94}}], "zero_point_energy_meV_per_atom": 28.8, "vibrational_free_energy_meV_per_atom": {"50 K": 28, "100 K": 23, "200 K": 0, "298 K": -33, "600 K": -179, "1000 K": -432}, "vibrational_entropy_J_per_K_mol_atoms": {"50 K": 5.6, "100 K": 14.5, "200 K": 28.1, "298 K": 37.2, "600 K": 54.1, "1000 K": 66.7}, "isochoric_heat_capacity_J_per_K_mol_atoms": {"50 K": 9.1, "100 K": 16.5, "200 K": 22.0, "298 K": 23.5, "600 K": 24.6, "1000 K": 24.8}, "isochoric_specific_heat_at_298_K_J_per_g_K": 0.259, "mean_on_site_force_constant_N_per_m": {"Cs": 39, "Er": 135, "S": 98}, "rms_displacement_along_one_axis_at_298_K_Å": {"Cs": 0.122, "Er": 0.085, "S": 0.09}, "rms_displacement_along_one_axis_at_0_K_Å": {"Cs": 0.045, "Er": 0.034, "S": 0.051}, "rms_displacement_by_axis_at_298_K_Å": {"Cs": {"c": 0.111, "perpendicular to c": 0.127}, "Er": {"c": 0.089, "perpendicular to c": 0.082}, "S": {"c": 0.09, "perpendicular to c": 0.09}}}, "structure": {"cell": {"a": 4.014, "c": 24.019}, "sites": [["Cs", "3a", 0, 0, 0], ["Er", "3b", 0, 0, 0.5], ["S", "6c", 0, 0, 0.2272]], "relaxed_in": "r²SCAN+rVV10", "starting_structure": "a calculated one from the Materials Project"}, "ground_state": {"method": "r²SCAN+rVV10", "program": "our DFT code", "energy_above_hull_meV_per_atom": 0, "magnetic_order_without_4f_moments": "none"}, "notes_on_the_results": {"notes": ["The zone's boundary is listed only where a wave doubles the cell. The softest mode there has 79% of its kinetic energy on Er and 21% on S, and moves the atoms mostly perpendicular to c. Er moves furthest."]}, "run_times": {"this_property": ["Our DFT code, r²SCAN+rVV10 single point, 7 runs (4 atoms, 256 k-points): 10 to 20 s each on 4 vCPUs (AMD EPYC), summing to 2.1 min.", "Our DFT code, r²SCAN+rVV10 single point, 27 runs: from 8 s (8 atoms, 128 k-points) to 32 s (16 atoms, 64 k-points) on 16 vCPUs, summing to 7.3 min.", "Our DFT code, r²SCAN DFPT permittivity and Born charges with their ground state (4 atoms, 100 k-points, 240-point k-mesh for the field's response in a reduced basis, 1,400-point k-mesh for the sum of the electric susceptibility): 2.0 min on 4 vCPUs (AMD EPYC).", "phonopy, phonon spectrum and thermal properties from given force constants (4 atoms): 2 s on 4 vCPUs (AMD EPYC).", "phonopy, phonon density of states from given force constants (4 atoms): 2 s on 4 vCPUs (AMD EPYC).", "phonopy, phonon dispersion from given force constants (4 atoms): 2 s on 4 vCPUs (AMD EPYC).", "Together these used 2.2 vCPU-hours."]}}